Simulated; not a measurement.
{"formula": "LaHPo", "space_group": "P-6m2", "property": "point defect", "of": {"defect": "Po vacancy"}, "method": {"name": "HSE06 supercell at one k-point, with the atoms held where r²SCAN left them after a search in PBEsol, and corrected for its size", "program": "VASP 6.6.1, with our DFT code for the band gap and the permittivities, and pydefect 0.10.1 for the correction", "known_error": "Seven anion vacancies' levels were 0.5 eV from measured ones on average."}, "notes": ["Charges from +2 to 0 were calculated, in a supercell of 48 atoms whose images lie 11.4 Å apart. There, at one mean-value k-point, away from Γ, VASP relaxed five defect structures with PBEsol, and then, with r²SCAN, the best at each charge that the defect held. A relaxation stops, often at its first step in the second functional, once it is predicted to gain under 4 meV more in the first or 8 meV in the second, and that gain is counted. One that runs out of steps may have up to 50 meV left. The size correction (after Kumagai and Oba) uses a static permittivity of 14.4 to 16.9 by axis.", "The remaining notes are on the crystal's structure and ground state.", "Nearly all the compounds of Po from which the hull is built are copies of like elements' compounds, so a missing competing phase is likelier than usual.", "Without spin–orbit coupling, the gap in r²SCAN of a compound of Pb, Bi or Po can be far wider than the real one, as it is in PbTe and Bi₂Te₃.", "With spin–orbit coupling a gap in r²SCAN is usually too narrow, so it needn't be nearer the real one than the gap without."], "caution": "Some of these results are doubtful; see the notes after them.", "structure": {"cell": {"a": 4.294, "c": 4.568}, "sites": [["La", "1a", 0, 0, 0], ["H", "1c", "1/3", "2/3", 0], ["Po", "1f", "2/3", "1/3", 0.5]], "relaxed_in": "r²SCAN", "starting_structure": "a guess, made by putting other elements into another crystal's structure, with its cell estimated from like compounds, by learned potentials and a fit to DFT's volumes"}, "values": {"host_band_gap_eV": 2.23, "stable_charges": [2, 1, 0], "further_charges_may_be_stable": true, "transition_levels": [{"charges": "+2/+1", "above_valence_band_eV": 1.05, "below_conduction_band_eV": 1.18}, {"charges": "+1/0", "above_valence_band_eV": 1.78, "below_conduction_band_eV": 0.45}]}, "ground_state": {"method": "r²SCAN", "program": "our DFT code", "energy_above_hull_meV_per_atom": 0, "magnetic_order": "none"}, "notes_on_the_results": {"notes": ["VASP then ran HSE06 on three of the defect's structures and on the perfect cell, with the atoms held. Those are the states that were stable in r²SCAN or might become so, and the hybrid hasn't tested any other charge. The valence-band top is the perfect cell's highest level, moved by r²SCAN's step from its k-point to the true top, and the gap of 2.2 eV is HSE06's by our DFT code. These values leave out spin–orbit coupling, which narrows the ground state's gap by 0.59 eV.", "As the Fermi level rises through the gap, the defect's charge goes from +2 to +1, then 0. (+2/+1) lies 1.05 eV above the valence-band top and 1.18 eV below the conduction-band bottom. (+1/0) lies 1.78 eV above the valence-band top and 0.45 eV below the conduction-band bottom. No negative state was found to be stable in the gap.", "Counting from the valence-band top, the study from r²SCAN's energies, in the same gap, has (+2/+1) at 1.02 eV; (+1/0) at 1.79 eV.", "At a charge of +2, its 6 nearest La (at first 3.37 Å away) move about 0.1 Å outwards, and its 6 nearest H (at first 3.37 Å away) move about 0.1 Å inwards. At a charge of +1, with one unpaired electron and 80% of the atoms' spin on six La, its 6 nearest La (at first 3.37 Å away) move about 0.05 Å outwards, and its 6 nearest H (at first 3.37 Å away) move about 0.05 Å inwards. At a charge of 0, its 6 nearest La (at first 3.37 Å away) move by under 0.05 Å on average, and its 6 nearest H (at first 3.37 Å away) move about 0.05 Å inwards.", "Much of the conduction-band bottom lies on La, whose 4f levels r²SCAN misplaces, so the defect's levels are less sure than usual. No run was made at a negative charge, since the search stops where PBEsol shows no level of the defect's own for more electrons, so such a state isn't ruled out."]}, "run_times": {"this_property": ["Our DFT code, r²SCAN single point (3 atoms, 135 k-points): 2 s on 4 vCPUs (Intel Xeon).", "Our DFT code, HSE06 single point with band energies (3 atoms, 135 k-points, bands at 4 k-points): 14 s on 16 vCPUs (AMD EPYC).", "Our DFT code, r²SCAN single point with band energies (3 atoms, 7×7×7 k-mesh, bands at 4 k-points): 3 s on 4 vCPUs (AMD EPYC).", "Our DFT code, r²SCAN DFPT Γ-point phonons, permittivity and Born charges with their ground state (3 atoms, 294 k-points, 384-point k-mesh for the field's response in a reduced basis, 1,440-point k-mesh for the sum of the electric susceptibility): 73 s on 4 vCPUs (AMD EPYC).", "pydefect, finite-size charge corrections, 7 runs: 2 to 3 s each on 4 vCPUs (AMD EPYC), summing to 16 s.", "Its runs, timed or not, include those on the perfect crystal, and the semilocal search for the defect's structures."]}}